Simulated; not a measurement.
{"formula": "Cd4Te2SeS", "space_group": "I-42m", "property": "point defect", "of": {"defect": "interstitial H"}, "method": {"name": "HSE06 supercell at one k-point, with the atoms held where r²SCAN+rVV10 left them after a search in PBEsol, and corrected for its size", "program": "VASP 6.6.1, with our DFT code for the band gap and the permittivities, and pydefect 0.10.1 for the correction", "known_error": "Hydrogen's levels were 0.09 eV from measured ones on average in eight semiconductors."}, "notes": ["Charges from +1 to −1 were calculated, in a supercell of 48 atoms whose images lie 11.7 Å apart. There, at one mean-value k-point, away from Γ, VASP relaxed twelve defect structures with PBEsol, and then, with r²SCAN+rVV10, the best at each charge that the defect held. A relaxation stops, often at its first step in the second functional, once it is predicted to gain under 4 meV more in the first or 8 meV in the second, and that gain is counted. One that runs out of steps may have up to 50 meV left. The size correction (after Kumagai and Oba) uses a static permittivity of 10.2 to 10.3 by axis.", "Only its likeliest places were calculated, so a lower one may have been missed. Only the nearest neighbours are listed, so longer bonds may be left out.", "A shallow level's depth isn't the hybrid's own, since the model takes its mass and permittivity from the study in r²SCAN.", "The remaining notes are on the crystal's structure and ground state.", "Without spin–orbit coupling, a narrow gap in r²SCAN+rVV10 of a compound of Sb, Te, Hg or Tl can be too wide as well as too narrow.", "With spin–orbit coupling a gap in r²SCAN+rVV10 is usually too narrow, so it needn't be nearer the real one than the gap without."], "structure": {"cell": {"a": 6.262, "c": 12.422}, "sites": [["Cd", "8i", 0.2426, 0.2426, 0.3871], ["Te", "4d", 0, 0.5, 0.25], ["Se", "2a", 0, 0, 0], ["S", "2b", 0, 0, 0.5]], "relaxed_in": "r²SCAN+rVV10", "starting_structure": "a calculated one from the Alexandria database"}, "values": {"host_band_gap_eV": 1.38, "stable_charges": [1, 0], "transition_levels": [{"charges": "+1/0", "above_valence_band_eV": 1.36, "below_conduction_band_eV": 0.01, "kind": "shallow donor"}]}, "ground_state": {"method": "r²SCAN+rVV10", "program": "our DFT code", "energy_above_hull_meV_per_atom": 26, "magnetic_order": "none"}, "notes_on_the_results": {"notes": ["VASP then ran HSE06 on three of the defect's structures and on the perfect cell, with the atoms held. Those are the states that were stable in r²SCAN or might become so, and the hybrid hasn't tested any other charge. The valence-band top is the perfect cell's highest level, moved by r²SCAN's step from its k-point to the true top, and the gap of 1.4 eV is HSE06's by our DFT code. These values leave out spin–orbit coupling, which narrows the ground state's gap by 0.21 eV.", "As the Fermi level rises through the gap, the defect's charge goes from +1 to 0. (+1/0) is shallow: no deeper state of its electron was found, and a hydrogen-like model with a calculated band mass of 0.12 free-electron masses binds it by roughly 0.015 eV. No negative state was found to be stable in the gap (though the crossing (+1/−1) lies only 0.14 eV inside the conduction band).", "Counting from the valence-band top, the study from r²SCAN+rVV10's energies, in the same gap, has (+1/−1) at 1.30 eV.", "At a charge of +1, it has 1 S at 1.35 Å, and one Cd atom has moved 1.0 Å away from it."]}, "run_times": {"this_property": ["Our DFT code, r²SCAN single point, 2 runs (8 atoms): 8 s (36 k-points) and 11 s (147 k-points) on 4 vCPUs (Intel Xeon).", "Our DFT code, r²SCAN single point with band energies, 3 runs (8 atoms): from 9 s (5×5×5 k-mesh, bands at 3 k-points) to 32 s (5×5×5 k-mesh, bands at 61 k-points) on 4 vCPUs (Intel Xeon), summing to 52 s.", "Our DFT code, HSE06 single point with band energies (8 atoms, 75 k-points, bands at 1 k-point): 85 s on 16 vCPUs (Intel Xeon).", "Our DFT code, r²SCAN DFPT Γ-point phonons, permittivity and Born charges with their ground state (8 atoms, 5×5×5 k-mesh, 9×9×9 k-mesh for the density and further k-points of its own for the field's response): 3.0 min on 4 vCPUs (Intel Xeon 6975P-C).", "pydefect, finite-size charge corrections, 14 runs: 2 to 3 s each on 4 vCPUs (Intel Xeon), summing to 37 s.", "Its runs, timed or not, include those on the perfect crystal, and the semilocal search for the defect's structures."]}}